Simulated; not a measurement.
{"formula": "Gd2O2IBr", "space_group": "P4mm", "property": "electric field gradients and quadrupole couplings", "method": {"name": "r²SCAN+rVV10", "program": "dft", "known_error": "In our tests on 74 crystals, none a known magnet or with a U, 83 quadrupole couplings lay typically 10% from the measured ones, but small ones can be far off, and in four salts with nearly degenerate d orbitals Fe's Mössbauer splittings were mostly 1.6 to 3 times too large."}, "notes": ["The gradients are for atoms at rest. Vzz is the tensor's principal value of largest size. A coupling is the size of eQVzz/h, for the isotope's tabulated quadrupole moment Q (Stone, IAEA, INDC(NDS)-0833, 2021). A site's number counts its element's sites in the structure's order.", "Spin–orbit coupling is left out, which can move the gradients at and beside Gd and I. In our tests it moved some heavy elements' by next to nothing, and Bi's in Bi₂Se₃ by over half.", "The gradient at Gd1 and Gd2 is less sure than the known error says: in our tests on three metals, Gd's was 0.4 to 1.6 times the measured one.", "The gradients are those of the magnetic state, whose order, uneven filling of the orbitals or slight distortion can give a site a gradient or an asymmetry that the structure's symmetry forbids. Where it makes a site's atoms differ, the largest is given. An NQR line leaves out the hyperfine field of that order, which would split it.", "The remaining notes are on the crystal's structure and ground state.", "The gap in r²SCAN+rVV10 is typically 20 to 30% too narrow, by our tests.", "With spin–orbit coupling a gap in r²SCAN+rVV10 is usually too narrow, so it needn't be nearer the real one than the gap without.", "r²SCAN+rVV10 can choose the wrong magnetic order, or give one to a crystal that really has none."], "caution": "Some of these results are doubtful; see the notes after them.", "values": {"sites": {"Gd1": {"Vzz_1e21_V_per_m2": 15.9, "asymmetry": 0.0, "isotope": "155Gd", "quadrupole_coupling_size_MHz": 489, "highest_NQR_line_MHz": 245}, "Gd2": {"Vzz_1e21_V_per_m2": 14.4, "asymmetry": 0.0, "isotope": "155Gd", "quadrupole_coupling_size_MHz": 443, "highest_NQR_line_MHz": 221}, "O": {"Vzz_1e21_V_per_m2": 0.62, "asymmetry": 0.81, "isotope": "17O", "quadrupole_coupling_size_MHz": 0.385, "highest_NQR_line_MHz": 0.105}, "I": {"Vzz_1e21_V_per_m2": -2.29, "asymmetry": 0.0, "isotope": "127I", "quadrupole_coupling_size_MHz": 38.1, "highest_NQR_line_MHz": 11.4}, "Br": {"Vzz_1e21_V_per_m2": -8.74, "asymmetry": 0.0, "Vzz_axis": "along c", "isotope": "79Br", "quadrupole_coupling_size_MHz": 65.3, "highest_NQR_line_MHz": 32.6}}}, "structure": {"cell": {"a": 3.922, "c": 8.688}, "sites": [["Gd", "1a", 0, 0, 0], ["Gd", "1b", 0.5, 0.5, 0.2627], ["O", "2c", 0.5, 0, 0.1321], ["I", "1a", 0, 0, 0.4798], ["Br", "1b", 0.5, 0.5, 0.817]], "relaxed_in": "r²SCAN+rVV10", "starting_structure": "a calculated one, made by putting other elements into a structure from the Materials Project or the Crystallography Open Database and relaxing it with the learned potential PET-OMat"}, "ground_state": {"method": "r²SCAN+rVV10", "program": "dft", "energy_above_hull_meV_per_atom": 5, "magnetic_order": "ferrimagnetic", "kind_of_order_is_decided_in_this_method": false}, "notes_on_the_results": {"notes": ["By Löwdin's projections, Br's p orbital along the axis of Vzz holds 1.86 electrons, and the two across it 1.80 each on average. These counts move charge from anions to cations, so they compare only between sites with like neighbours, and to about 0.03 electron. In our tests an imbalance of under 0.2 electron followed the gradient poorly.", "Where the asymmetry is near 1, Vzz's sign and axis say little.", "The remaining notes are on the crystal's structure and ground state.", "The magnetic order is undecided, since the lowest states are too close to rank with confidence. Its opposed Gd moments are equal, as in an antiferromagnet, and it counts as ferrimagnetic only because no symmetry relates their sites."]}, "run_times": {"this_property": ["r²SCAN+rVV10 single point with electric field gradients (6 atoms, 392 k-points, spin-polarised): 86 s on 4 vCPUs (Intel Xeon).", "r²SCAN+rVV10 single point (6 atoms, 392 k-points, spin-polarised): 93 s on 4 vCPUs (Intel Xeon).", "Together these used 12 vCPU-minutes."]}}